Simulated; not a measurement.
{"formula": "Zr2RhGa", "space_group": "P2_1/m", "property": "plasma frequency and Fermi velocity", "method": {"name": "r²SCAN", "program": "The DFT code and BoltzTraP2 26.3.1", "known_error": "In our tests on 28 metals, its plasma frequencies missed the measured ones by 13% in the median and were mostly too high, most of all in the magnets Fe and FeSn, at 1.7 and 2.6 times the measured."}, "notes": ["BoltzTraP2 interpolated the bands from 2714 irreducible k-points. The sums over the Fermi surface are at 300 K, without spin–orbit coupling. The plasma frequency is Drude's, unscreened. All electrons are taken to have one mean free path λ, which isn't calculated. Correlations that make electrons heavier are left out."], "structure": {"cell": {"a": 5.544, "b": 4.181, "c": 7.018, "beta": 111.38}, "sites": [["Zr", "2e", 0.2003, 0.25, 0.4355], ["Zr", "2e", 0.2277, 0.25, 0.9158], ["Rh", "2e", 0.6524, 0.25, 0.2954], ["Ga", "2e", 0.6796, 0.25, 0.7894]], "relaxed_in": "r²SCAN", "starting_structure": "a calculated one from the Alexandria database"}, "values": {"plasma_frequency_eV": 2.85, "rms_fermi_velocity_1e5_m_per_s": 2.63, "resistivity_times_mean_free_path_1e-16_ohm_m2": 17.6, "lowest_plasma_frequency_eV": 2.38, "highest_plasma_frequency_eV": 3.08, "resistivity_times_mean_free_path_along_best_axis_1e-16_ohm_m2": 15.5, "resistivity_times_mean_free_path_along_worst_axis_1e-16_ohm_m2": 23.6}, "ground_state": {"method": "r²SCAN", "program": "dft", "energy_above_hull_meV_per_atom": 66, "magnetic_order": "none"}, "notes_on_the_results": {"notes": ["The plasma frequency is 3.08 eV at 2° from c, 3.04 along b and 2.38 at 2° from the normal to the bc plane, with a root mean square of 2.85. On their own k-mesh, these sums have 0.85 states per eV and atom at the Fermi level.", "The resistivity times λ is 15.5 × 10⁻¹⁶ Ω m² along b, 15.8 at 10° from c and 23.6 at 10° from the normal to the bc plane, with a harmonic mean of 17.6."]}, "run_times": {"this_property": ["r²SCAN single point with band energies, 8 runs (8 atoms, 294 k-points): from 8 s (bands at 144 k-points) to 23 s (bands at 1,357 k-points) on 16 vCPUs, summing to 2.1 min.", "BoltzTraP2, band interpolation and Boltzmann transport, 4 runs (8 atoms, 7 bands): from 3 s (144 irreducible k-points) to 54 s (2,714 irreducible k-points) on 4 vCPUs (AMD EPYC), summing to 67 s.", "Together these used 38 vCPU-minutes."]}}